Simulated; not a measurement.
{"formula": "CsHg2InBr8", "space_group": "P-1", "property": "relaxed structure and formation energy", "method": {"name": "r²SCAN+rVV10", "program": "dft"}, "notes": ["The values with spin–orbit coupling rest on a further run, with no atom moved. All the others leave it out.", "The hull is built from a list of measured and predicted phases of these elements, in the same method. Most of those were relaxed by a learned potential and then loosely by DFT, which in a few left the potential's cell as it was.", "A label such as Br1 counts that element's sites, in the structure's order.", "The formation energy is relative to bcc Cs, solid Hg, fcc In and solid Br₂.", "Our list of phases has no other structure of this formula, so none was compared.", "The gap of a halide in r²SCAN+rVV10 is typically 25 to 35% too narrow, by our tests."], "caution": "Some of these results are doubtful; see the notes after them.", "values": {"formation_energy_eV_per_atom": -0.946, "energy_above_hull_meV_per_atom": 34, "cohesive_energy_eV_per_atom": 2.34, "band_gap_eV": 2.24, "gap_is_direct": true, "least_direct_gap_eV": 2.24, "density_g_per_cm3": 5.47, "volume_Å3_per_atom": 32.61, "magnetic_order": "none", "formation_energy_with_spin_orbit_eV_per_atom": -0.944, "band_gap_with_spin_orbit_eV": 2.18, "least_direct_gap_with_spin_orbit_eV": 2.18, "dimensions_of_bonding": 3, "is_polar": false, "nearest_neighbours_Å": {"Hg–Br": 2.55, "In–Br": 2.55, "Cs–Br": 3.77}, "neighbours": {"Cs": "12 Br at 3.77 to 4.00 Å [CsBr₁₂ cuboctahedron]", "Hg": "4 Br at 2.55 to 2.98 Å [HgBr₄, with angles of 90 to 133°]", "In": "6 Br (2 at 2.55 and 4 at 2.77 Å) [InBr₆ octahedron]", "Br1": "1 Hg at 2.68 Å, 1 In at 2.77 Å (Hg–Br–In 104°) and 2 Cs at 3.82 and 3.89 Å", "Br2": "1 In at 2.55 Å and 1 Cs at 3.91 Å", "Br3": "1 Hg at 2.55 Å, 1 In at 2.77 Å (Hg–Br–In 105°) and 1 Cs at 3.89 Å", "Br4": "2 Hg at 2.58 and 2.98 Å (90° apart) and 2 Cs at 3.77 and 4.00 Å"}, "shortest_distances_of_other_pairs_Å": {"Hg–Hg": 3.94}, "lowest_mixture_of_other_formulas": [{"formula": "HgBr2", "space_group": "Cmc2_1", "share_of_atoms": 0.5, "formation_energy_eV_per_atom": -0.542, "structure_is_from": "the Materials Project"}, {"formula": "Cs3In2Br9", "space_group": "P6_3/mmc", "share_of_atoms": 0.389, "formation_energy_eV_per_atom": -1.537, "structure_is_from": "Alexandria"}, {"formula": "InBr3", "space_group": "C2/m", "share_of_atoms": 0.111, "formation_energy_eV_per_atom": -1.007, "structure_is_from": "the Materials Project"}], "energy_above_that_mixture_meV_per_atom": 34}, "structure": {"cell": {"a": 6.94, "b": 6.788, "c": 8.783, "alpha": 73.66, "beta": 83.73, "gamma": 81.09}, "sites": [["Cs", "1a", 0, 0, 0], ["Hg", "2i", 0.5357, 0.4802, 0.2232], ["In", "1g", 0, 0.5, 0.5], ["Br", "2i", 0.0734, 0.5601, 0.7868], ["Br", "2i", 0.2217, 0.1539, 0.5602], ["Br", "2i", 0.3086, 0.719, 0.3621], ["Br", "2i", 0.4753, 0.2033, 0.0911]], "relaxed_in": "r²SCAN+rVV10", "before_relaxation": {"source": "a calculated one from the Alexandria database", "space_group": "P-1", "cell": {"a": 6.86, "b": 7.216, "c": 9.701, "alpha": 77.01, "beta": 82.11, "gamma": 84.24}, "sites": [["Cs", "1a", 0, 0, 0], ["Hg", "2i", 0.4721, 0.4548, 0.232], ["In", "1g", 0, 0.5, 0.5], ["Br", "2i", 0.1312, 0.5467, 0.751], ["Br", "2i", 0.2632, 0.212, 0.4826], ["Br", "2i", 0.2655, 0.7419, 0.327], ["Br", "2i", 0.4722, 0.222, 0.0627]]}}, "notes_on_the_results": {"notes": ["DFT reaches this structure both by itself and after a learned potential has taken the relaxation's first steps. No distortion of lower symmetry was looked for, except any that an order of spins or orbitals brings, so the crystal may be unstable against one.", "The crystal's relaxation moved far from the starting structure.", "Through its 4 Br, Hg shares an edge with 1 Hg, and corners with 2 In. Through its 6 Br, In shares corners with 4 Hg. That count leaves out Cs.", "No moments survive from a start with parallel spins.", "The band gap is direct, at Γ."], "on_the_method": {"known_error": "On compounds with a large volume per atom in our tests, it missed measured formation enthalpies by 0.06 eV per atom and volumes by 1.7% on average. Its competing phases and elements may have used any of our builds. Put on one zero, their energies agreed within 0.13 meV per atom in nine of ten, but about one magnetic run in fifty ended in another state."}}, "run_times": {"relaxation_and_ground_state": ["The learned potential PET-MAD, first guess at the structure, which DFT may not use (12 atoms): 13 s on 4 vCPUs (Intel Xeon).", "r²SCAN+rVV10 single point, 3 runs (12 atoms): from 6 s (32 k-points, spin-polarised) to 15 s (120 k-points) on 16 vCPUs, summing to 28 s.", "r²SCAN+rVV10 single point (12 atoms, 18 k-points): 7 s on 4 vCPUs (Intel Xeon).", "r²SCAN+rVV10 relaxation, 5 runs (12 atoms): from 7 s (32 k-points, 2 steps) to 36 s (32 k-points, 12 steps) on 16 vCPUs (Intel Xeon), summing to 88 s.", "r²SCAN+rVV10 single point with band energies (12 atoms, 32 k-points, bands at 104 k-points): 20 s on 16 vCPUs (Intel Xeon).", "r²SCAN+rVV10 single point with band energies (12 atoms, 32 k-points, bands at 7 k-points): 17 s on 4 vCPUs (Intel Xeon).", "r²SCAN+rVV10+SOC single point with band energies (12 atoms, 18 k-points, bands at 11 k-points): 26 s on 16 vCPUs (Intel Xeon).", "Together these used 46 vCPU-minutes."]}}